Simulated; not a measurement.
{"formula": "PdPtSi", "space_group": "P-62m", "property": "electric field gradients and quadrupole couplings", "method": {"name": "r²SCAN", "program": "our DFT code", "known_error": "These runs use's own PAW data, which differ from the ground state's."}, "notes": ["The gradients are for atoms at rest. Vzz is the tensor's principal value of largest size. A coupling is the size of eQVzz/h, for the isotope's tabulated quadrupole moment Q (Stone, IAEA, INDC(NDS)-0833, 2021). A site's number counts its element's sites in the structure's order.", "Spin–orbit coupling is left out, which can move the gradients at and beside Pt. In our tests it moved some heavy elements' by next to nothing, and Bi's in Bi₂Se₃ by over half.", "We haven't compared a gradient at Pt with measurement, so the known error doesn't cover it."], "caution": "Some of these results are doubtful; see the notes after them.", "values": {"sites": {"Pd": {"Vzz_1e21_V_per_m2": 2.45, "asymmetry": 0.37, "isotope": "105Pd", "quadrupole_coupling_size_MHz": 39.1, "highest_NQR_line_MHz": 11.4}, "Pt": {"Vzz_1e21_V_per_m2": -1.32, "asymmetry": 0.05, "Vzz_axis": "at right angles to c"}, "Si1": {"Vzz_1e21_V_per_m2": -0.56, "asymmetry": 0.0}, "Si2": {"Vzz_1e21_V_per_m2": 3.89, "asymmetry": 0.0}}}, "structure": {"cell": {"a": 6.395, "c": 3.661}, "sites": [["Pd", "3f", 0.3936, 0, 0], ["Pt", "3g", 0.7332, 0, 0.5], ["Si", "1a", 0, 0, 0], ["Si", "2d", "1/3", "2/3", 0.5]], "relaxed_in": "r²SCAN", "starting_structure": "a guess, made by putting other elements into another crystal's structure, and relaxing or resizing it with learned potentials"}, "ground_state": {"method": "r²SCAN", "program": "our DFT code", "energy_above_hull_meV_per_atom": 13, "magnetic_order": "none"}, "notes_on_the_results": {"notes": ["At Pt, a coarser mesh of k-points changes the gradient by 6%.", "Among the atoms of Pt, Vzz lies along 3 different directions.", "By Löwdin's projections in our DFT code, Pt's d orbitals hold 9.03 electrons, and dxy + dx²−y² − (dxz + dyz)/2 − dz² is +0.05, with z along the axis of Vzz. These counts move charge from anions to cations, so they compare only between sites with like neighbours, and to about 0.03 electron. A positive imbalance makes Vzz more positive, but uneven p orbitals, which aren't counted, often outweigh it.", "The gradient at Pd and Pt is what is left of large parts that cancel. In our repeats of gradients over 0.3 × 10²¹ V/m² that passed our other checks, our DFT code's and VASP's sizes differed by over a quarter at 3 of 36 sites of Pd.", "At Pd, Si1 and Si2, a coarser mesh of k-points may change the gradient by up to a quarter, or by 0.04 × 10²¹ V/m² where it is small.", "The remaining notes are on the crystal's structure and ground state.", "The crystal lies 13 meV per atom above another structure of this formula, one built by analogy with a form of ScPtSi, in space group Pnma."]}, "run_times": {"this_property": ["Our DFT code, r²SCAN single point with electric field gradients (9 atoms, 3,718 k-points): 1.7 min on 4 vCPUs (Intel Xeon).", "Our DFT code, r²SCAN single point with electric field gradients on a coarser k-mesh as a check (9 atoms, 1,700 k-points): 35 s on 4 vCPUs (Intel Xeon).", "Our DFT code, r²SCAN single point (9 atoms, 896 k-points): 36 s on 4 vCPUs (AMD EPYC).", "Together these used 11 vCPU-minutes."]}}